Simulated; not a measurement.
{"film": "amorphous In–Ga–Zn oxide (In:Ga:Zn = 10:1:1)", "defect": "an oxygen vacancy", "method": "Plane-wave PAW DFT in VASP 6.6.1, with the potentials In_d, Ga_d_GW, Zn, O and H, at 450 eV, in a periodic amorphous cell of about 72 metal atoms, made self-consistent at the one k-point (¼, ¼, ¼). Each run begins with a rough one in PBEsol, which in a charged cell gives a BRMIX warning, as it starts from neutral atoms. Every run is a single point at a structure that r²SCAN relaxed in our DFT code, in a cell that a learned potential had quenched. A defect's structure is a minimum from a search about one site. It needn't be the lowest there, nor its charge the stable one. The cell has one defect for about 100 O, and a uniform background cancels any charge. Its O are matched to the perfect film's by the least movement, which also names any vacant site, and a distance from the defect is from the nearest of that site and its H. r²SCAN and LAK are meta-GGAs, and HSE06 is a screened hybrid. A quadrupole coupling, as NMR sees it, is C_Q = eQV_zz/h, where V_zz is the largest principal value in size of the electric field gradient at the nucleus, with the atoms at rest and no spin. η is that tensor's asymmetry, from 0 to 1, and near 1 the sign of C_Q means little. Q is 2.85783 for ²H, −25.58 for ¹⁷O, 772 for ¹¹⁵In, 107 for ⁷¹Ga and 122 for ⁶⁷Zn, in mb (Pyykkö, Mol. Phys. 116, 1328, 2018), the last good to 8%. The cores are frozen, so their polarisation is left out. The atoms described are any H, any hydroxyl's O, the nearest metal to any H on metal and, where electrons are trapped, the nearby metal or pair of metals whose spheres gain most s electrons in r²SCAN. Beside an H, those must also match the metals that hold the electrons in our DFT code. If that leaves no O or no metal, the most changed one is added, which is that within 4 Å whose 1s level the defect moves most, up or down. In, Ga and Zn count as bonded to O within 2.65, 2.35 and 2.5 Å, and to H within 2.45, 2.2 and 2.25, and H to O within 1.3.", "film's_making": "The film is modelled by 7 cubic, periodic and stoichiometric cells of 177 atoms, with no surface and no hydrogen of their own. A learned potential cooled each from a melt, at 30 K/ps from 1,900 to 700 K, at no pressure. Most compositions were cooled more slowly, but those like this one then tend to crystallise. 1 more of this film's cells was dropped for beginning to crystallise. r²SCAN relaxed the cells to zero pressure, though a cube keeps a shear stress of about 1 GPa, and aged them: it put a vacancy (neutral, and +2) or a proton at each O, or a hydride beside each metal atom, relaxed, undid that and relaxed again, and kept any form that was over 0.04 eV lower with no O–O or metal–metal bond. A wider search can still find lower ones. A sputtered or ALD film isn't made so, and its structure may differ.", "known_errors": "Against PySCF's r²SCAN with all electrons in 11 small molecules, the gradients at In, Ga and Zn were on average 10 to 12% too small with the usual potentials, and 2 to 4% with semicore ones, which free the next s and p shells. With either they were about 4% too small at O, and 3% too large at H. In four cells of amorphous InGaZnO₄, semicore potentials raised In's by 10%, Ga's by 9% and Zn's by 4%. No value here is corrected for that. In five defects' cells with the usual potentials, a cutoff of 600 eV or four k-points moved an element's in r²SCAN by under 1% on average. No larger cell was tried, and no second code has repeated a film.", "lab_check": "Against seven measured couplings of Zn, Ga and O in crystalline oxides and hydroxides, r²SCAN's median miss was 20%, which misses our bar of 15%, LAK's 20% and HSE06's 18%. r²SCAN's were 20 to 26% too small at three Ga, 43% at the one Zn, and up to 17% too large at three O. With semicore potentials, which we tried afterwards, its median miss was 18%. We found none at In or H, or in a film.", "series": "Quadrupole couplings: oxygen vacancies in amorphous In–Ga–Zn oxide (In:Ga:Zn = 10:1:1)", "cell": {"name": "cell 4, site 117", "atoms_with_no_defect": "In60 Ga6 Zn6 O105", "side_Å": 13.36, "film's_density_g/cm³": 6.57}, "charge": "+2", "metals_about_the_vacant_site_in_the_perfect_film": "In3", "atoms_within_4_Å_of_the_defect_or_described_below,_by_their_numbers_in_this_cell,_xyz_in_Å": "the vacant site: 0.00 0.00 0.00; O 89: 1.91 -0.80 -0.80; In 51: 1.25 -1.54 1.09; In 33: 1.17 1.27 -1.77; O 103: 1.98 2.07 -0.07; O 173: -2.15 1.62 -1.08; O 79: -0.11 0.25 -2.93; In 59: -1.87 2.16 0.86; O 98: -0.42 -1.83 2.34; O 93: 0.26 -3.00 -0.48; O 112: -2.46 0.51 1.95; In 44: -2.12 0.04 -2.40; O 150: -2.43 -1.64 -1.34; O 156: -0.20 2.97 1.65; In 10: 1.12 -2.36 -2.28; Ga 61: -1.88 -0.95 2.92; O 154: 2.68 -0.55 2.39; Ga 65: 1.55 3.43 1.10", "nuclei": [{"nucleus": "¹⁷O of atom 103", "is": "the most changed O within 4 Å", "neighbours_(and_how_many_O_each_metal_has)": "Ga at 1.85 Å (4 O), In at 2.04 Å (5 O), In at 2.22 Å (5 O)", "from_the_defect_Å": 2.87, "in_the_perfect_film": "Ga at 1.83 Å (4 O), In at 2.11 Å (5 O), In at 2.14 Å (6 O)", "moved_from_there_Å": 0.17, "in_the_perfect_film_in_r²SCAN": {"C_Q_MHz": 5.3, "η": 0.72}, "C_Q_MHz": {"r²SCAN": 5.7, "LAK": 5.32, "HSE06": 5.93}, "η": {"r²SCAN": 0.4, "LAK": 0.36, "HSE06": 0.42}}, {"nucleus": "¹¹⁵In of atom 33", "is": "the most changed metal within 4 Å", "neighbours": "O at 2.01, 2.04, 2.11, 2.37 and 2.40 Å; nearest metal In at 3.06 Å", "from_the_defect_Å": 2.48, "in_the_perfect_film": "O at 2.05, 2.11, 2.14, 2.14 and 2.15 Å; nearest metal In at 3.06 Å", "moved_from_there_Å": 0.7, "in_the_perfect_film_in_r²SCAN": {"C_Q_MHz": 197, "η": 0.34}, "C_Q_MHz": {"r²SCAN": -406, "LAK": -402, "HSE06": -432}, "η": {"r²SCAN": 0.29, "LAK": 0.29, "HSE06": 0.28}}], "other_atoms_within_4_Å": {"columns": "the atom (and its neighbours), its distance from the defect in Å, C_Q in MHz in the perfect film in r²SCAN, the same here in r²SCAN, LAK and HSE06, and η here in r²SCAN", "rows": ["O 89 (In3Zn) 2.22 -0.56 2.75 2.67 2.78 0.81", "In 51 (5 O, was 6 O) 2.26 -189 -225 -222 -238 0.83", "O 173 (In3) 2.90 3.97 4.71 4.32 4.99 0.98", "O 79 (In3) 2.94 5.01 5.20 4.83 5.47 0.32", "In 59 (4 O) 2.98 88 -221 -217 -235 0.91", "O 98 (In2Ga) 3.00 4.75 5.43 5.02 5.73 0.51", "O 93 (In4) 3.05 1.44 -1.29 -1.14 -1.40 0.55", "O 112 (In2Ga) 3.18 4.61 5.20 4.74 5.51 0.53", "In 44 (5 O, was 4 O) 3.20 333 244 242 255 0.29", "O 150 (In2Zn) 3.22 4.77 4.42 3.86 4.75 0.56", "O 156 (In2Ga) 3.40 6.28 6.90 6.42 7.17 0.56", "In 10 (5 O) 3.47 -224 -301 -299 -317 0.92", "Ga 61 (4 O) 3.60 -13.9 16.0 16.1 16.6 0.74", "O 154 (In3) 3.63 4.57 4.84 4.48 5.16 0.16", "Ga 65 (4 O) 3.92 -9.6 11.3 -11.2 -11.9 1.00"]}, "run_times": ["r²SCAN ground state, with core levels and field gradients, in VASP, 2 runs (176 to 177 atoms): 661 to 694 s each on 16 vCPUs (Intel Xeon).", "LAK ground state, with core levels and field gradients, in VASP (176 atoms): 802 s on 16 vCPUs (AMD EPYC).", "HSE06 ground state, with core levels and field gradients, in VASP (176 atoms): 3,722 s on 16 vCPUs (AMD EPYC)."]}